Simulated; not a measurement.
{"formula": "Rb2Cd2Po2S", "space_group": "C2/m", "property": "orbital make-up of the electronic states", "method": {"name": "r²SCAN+rVV10, with Löwdin's projections of the states", "program": "our DFT code", "known_error": "In our tests on 61 crystals, our DFT code and VASP agreed within 0.05 eV on a centre and 1 point on a share nine times in ten, but another choice of orbitals often changes a share by 10 to 60% of itself, and typically moves a centre by 0.1 eV, or by 0.3 for an early metal's d and 0.7 for a metal's p."}, "notes": ["Our DFT code projects the states on free atoms' orbitals, made orthogonal by Löwdin's method, and our own script averages over energy, so counts and shares are approximate.", "A shell's centre is the mean energy of the middle 80% of its filled states, over all its element's atoms, and its marks are the means around their 10% and 90% points. Its count includes its share of the bonds, so a formally empty shell has one too.", "In our tests against measurement (in arXiv:1505.05245 and arXiv:2007.11150), r²SCAN put the d states of Zn and Cd 1.6 to 3.2 eV too high.", "Energies are from the valence-band top, and states are counted down to −17 eV. A shell may have gaps between its marks, so its centre is a mean and needn't be a level. Weight in a distant band can pull a mark far out, and the centre too.", "The shares of the highest filled and the lowest empty state are means over any states that are degenerate with them. Those within 0.3 eV can differ, since a flatter band nearby can outweigh that state.", "These states are calculated without spin–orbit coupling, which would split Po 6p and Rb 4p.", "The remaining notes are on the crystal's structure and ground state.", "Nearly all the compounds of Po from which the hull is built are copies of like elements' compounds, so a missing competing phase is likelier than usual.", "Without spin–orbit coupling, the gap in r²SCAN+rVV10 of a compound of Pb, Bi or Po can be far wider than the real one, as it is in PbTe and Bi₂Te₃.", "With spin–orbit coupling a gap in r²SCAN+rVV10 is usually too narrow, so it needn't be nearer the real one than the gap without."], "caution": "Some of these results are doubtful; see the notes after them.", "values": {"filled_shells": {"Rb 4p": {"electrons_per_atom": 6.0, "centre_eV": -10.79, "lower_mark_eV": -11.0, "upper_mark_eV": -10.6}, "Cd 4d": {"electrons_per_atom": 10.0, "centre_eV": -8.23, "lower_mark_eV": -8.4, "upper_mark_eV": -8.0}, "Po 6p": {"electrons_per_atom": 5.1, "centre_eV": -1.43, "lower_mark_eV": -3.6, "upper_mark_eV": -0.4}, "S 3p": {"electrons_per_atom": 5.4, "centre_eV": -1.41, "lower_mark_eV": -4.0, "upper_mark_eV": -0.5}}, "shares_within_0.3_eV_of_the_valence_band_top_percent": {"Po 6p": 75, "S 3p": 20, "Cd 4d": 3, "the rest": 3}, "shares_within_0.3_eV_of_the_conduction_band_bottom_percent": {"Po 6p": 21, "S 3p": 2, "the rest": 77}, "shares_of_the_highest_filled_state_percent": {"Po 6p": 78, "S 3p": 18, "Cd 4d": 3, "the rest": 1}, "shares_of_the_lowest_empty_state_percent": {"Po 6p": 17, "the rest": 83}}, "structure": {"cell": {"a": 14.61, "b": 4.665, "c": 8.612, "beta": 121.38}, "sites": [["Rb", "4i", 0.4483, 0, 0.7005], ["Cd", "4i", 0.189, 0, 0.0748], ["Po", "4i", 0.1825, 0, 0.7184], ["S", "2a", 0, 0, 0]], "relaxed_in": "r²SCAN+rVV10", "starting_structure": "a guess, made by putting other elements into another crystal's structure, with its cell estimated from like compounds, by learned potentials and a fit to DFT's volumes"}, "ground_state": {"method": "r²SCAN+rVV10", "program": "our DFT code", "energy_above_hull_meV_per_atom": 0, "magnetic_order": "none"}, "notes_on_the_results": {"notes": ["The highest energy at which Rb 4p holds most of the states is −10.49 eV, and the next band begins 1.90 eV above that.", "The rest of the states lies in shells that aren't named, such as most elements' outer s, or in no orbital, as between the atoms. At the conduction-band bottom it is so large that the named shells are a poor description. Most metals' empty p shells aren't projected on, so their neighbours' counts and shares take in part of that weight."]}, "run_times": {"this_property": ["Our DFT code, r²SCAN+rVV10 single point with density of states (7 atoms, 6×6×6 k-mesh, 14×14×14 k-mesh for the density of states): 1.9 min on 16 vCPUs (Intel Xeon)."]}}